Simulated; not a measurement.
{"formula": "La4Bi2O9", "space_group": "P1", "property": "surface energy and band edges", "of": {"face": "(1 0 0)", "terminations": ["O, with O at 0.52 Å and Bi at 0.97 Å beneath it as cut", "O, with O at 0.60 Å and La at 1.29 Å beneath it as cut"]}, "method": {"name": "r²SCAN on a slab, with HSE06 for the band edges that are marked so", "program": "dft", "known_error": "We haven't tested such a face's values against measurement."}, "notes": ["The cut parts a slightly buckled plane of atoms, and a face that ends in the whole plane can have very different values.", "The cut breaks 7.8 La–O (2.31 to 2.60 Å) and 3.9 Bi–O (2.25 to 2.31 Å) bonds per nm², for the two new faces together.", "The slab's two sides differ, so its energy and stress are their means, and any pair of numbers is in the order of the terminations.", "The slab is bare and stoichiometric. A learned potential (PET-OMat) chose its cut and starting positions, from which r²SCAN relaxed it, with its middle held. A reconstruction may have been missed.", "The remaining notes are on the crystal's structure and ground state.", "With spin–orbit coupling a gap in r²SCAN is usually too narrow, so it needn't be nearer the real one than the gap without."], "caution": "Some of these results are doubtful; see the notes after them.", "structure": {"cell": {"a": 5.815, "b": 5.842, "c": 9.325, "alpha": 108.78, "beta": 93.94, "gamma": 92.45}, "sites": [["La", "1a", 0, 0, 0], ["La", "1a", 0.0092, 0.3597, 0.723], ["La", "1a", 0.0465, 0.6783, 0.3611], ["La", "1a", 0.5638, 0.4941, 0.0176], ["Bi", "1a", 0.4609, 0.8434, 0.7441], ["Bi", "1a", 0.6219, 0.0811, 0.3179], ["O", "1a", 0.1668, 0.598, 0.5796], ["O", "1a", 0.2702, 0.1703, 0.8591], ["O", "1a", 0.2928, 0.7077, 0.9003], ["O", "1a", 0.3832, 0.7468, 0.2599], ["O", "1a", 0.7608, 0.6578, 0.844], ["O", "1a", 0.7666, 0.1747, 0.8648], ["O", "1a", 0.8241, 0.8332, 0.1748], ["O", "1a", 0.837, 0.3302, 0.2028], ["O", "1a", 0.8519, 0.0498, 0.4926]], "relaxed_in": "r²SCAN", "starting_structure": "a calculated one from the Materials Project", "slab": {"atoms": 45, "thickness_A": 17.4, "surface_cell": {"a": 5.84, "b": 9.27, "gamma": 72.2}}}, "values": {"mean_surface_energy_J_per_m2": 0.76, "ionisation_energy_eV": null, "electron_affinity_eV": null, "mean_tensile_surface_stress_averaged_over_directions_N_per_m": -0.6, "outer_atoms_move_out_from_slab_middle_A": [{"O": -0.57}, {"O": -0.27}]}, "ground_state": {"method": "r²SCAN", "program": "dft", "energy_above_hull_meV_per_atom": 96, "magnetic_order": "none"}, "notes_on_the_results": {"notes": ["Once relaxed, the slab seems to have an electric field inside, which tilts its levels from one face to the other. So its levels are unreliable, and aren't given as values.", "Relaxing moves O atoms by up to 1.7 Å, so the values are of a face that has rearranged, and may no longer end as it was cut.", "The values leave out spin–orbit coupling, which takes the crystal's gap from 2.89 to 2.76 eV, and can move both band edges.", "Another cut of this face, which the learned potential puts about as low or lower, wasn't calculated to the end or failed a check.", "The remaining notes are on the crystal's structure and ground state.", "The crystal's relaxation moved far from the starting structure.", "Without spin–orbit coupling, a wide gap in r²SCAN of an oxide of Bi is typically within about 10% of the measured edge of absorption."]}, "run_times": {"this_property": ["The learned potential PET-OMat, first guess at the structure, which DFT may not use (15 atoms): 17 s on 4 vCPUs (Intel Xeon).", "The learned potential PET-OMat, screening and relaxations of candidate slabs, 5 runs (at most 128 atoms): from 1.8 min (1 face) to 8.7 min (16 faces) on 16 vCPUs, summing to 16 min.", "r²SCAN single point, 20 runs: from 17 s (30 atoms, 32 k-points) to 7.9 min (90 atoms, 35 k-points, cell with vacuum) on 16 vCPUs (Intel Xeon), summing to 51 min.", "r²SCAN single point, 6 runs: from 21 s (15 atoms, 48 k-points) to 72 s (30 atoms, 6 k-points, cell with vacuum) on 4 vCPUs (Intel Xeon), summing to 3.6 min.", "r²SCAN single point (180 atoms, 20 k-points, cell with vacuum): 8.0 min on 32 vCPUs (AMD EPYC).", "r²SCAN relaxation in a fixed cell, 2 runs (6 k-points, cell with vacuum): 33 s (30 atoms, 9 steps) and 51 s (45 atoms, 10 steps) on 16 vCPUs (Intel Xeon).", "r²SCAN single point with band energies (45 atoms, 12 k-points, bands at 22 k-points, cell with vacuum): 99 s on 16 vCPUs (Intel Xeon).", "r²SCAN single point with band energies, 2 runs (15 atoms, bands at 1 k-point): 15 s (24 k-points) and 26 s (36 k-points) on 4 vCPUs (Intel Xeon).", "HSE06 single point with band energies (15 atoms, 36 k-points, bands at 3 k-points): 42 s on 16 vCPUs (AMD EPYC).", "HSE06 single point (30 atoms, 6 k-points, cell with vacuum): 77 s on 16 vCPUs (Intel Xeon).", "Together these used 24 vCPU-hours.", "These runs were for 7 cuts of its faces together."]}}